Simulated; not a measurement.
{"what": "Modifying a surface, as before an etch: added O, on bare β-Mo₂N(001)", "coverage": "4 O atoms in the cell, which is 2.8 per nm², or 1/2 for each (1×1) cell of the unreconstructed face", "series": "The coverage changes, through 1, 4, 8, 12, 16, 24 and 32 in the cell.", "method": "Plane-wave PAW DFT in our DFT code, with a smooth cutoff centred on 570 eV, a Γ-centred 3×3 mesh, a dipole correction, and Gaussian smearing of 0.2 eV, extrapolated to zero. Slabs and gases were relaxed in r²SCAN+rVV10. RPBE and rev-vdW-DF2 are single points on the r²SCAN+rVV10 structures and lattice, and of those only rev-vdW-DF2 has dispersion. The cell keeps the untreated lattice, so a modified layer can be strained. Energies have no zero-point, thermal or spin–orbit terms, and none is a barrier. Each slab's energy had a search for lower electronic states, spin-polarised ones included. Each gas is the lowest of a few shapes, in each functional's own lowest spin, which needn't be the measured ground state.", "starting_surface": "Mo₆₄N₃₂, over 144.3 Å². The slab was cut from the bulk crystal, with 4 atomic layers. The lowest 2 are held at the bulk's places. The best arrangements from annealing with the learned potential PET-MAD-S were at most 0.01 eV lower in DFT. In r²SCAN+rVV10 this slab is slightly lower with weak magnetic moments, which may be an artefact of the functional.", "search": "Basin hopping with short anneals, on the learned potentials PET-MAD-XS and PET-MAD-S (1.6), which have no spin, tried 7,933 structures, with the added atoms on the surface, in its bonds and beneath it. From the lowest, 400 more were tried on another learned potential. The surface's own atoms could move, but none was added or lost. A structure didn't count if a molecule had come off, if two like added atoms had bonded, if one lay among the held atoms, or if it stood over 6 Å above the starting top. DFT calculated 8 of them and relaxed 8, with PET-MAD-S choosing the optimiser's steps. 12 others went uncalculated, for want of time. The lowest in this cell needn't be the real surface's form, nor one that it can reach.", "known_errors": "This surface's values haven't been checked against measurements. On elemental metals, r²SCAN+rVV10 overbound 14 measured adatoms by a mean 12% of their bonds (0.41 eV), and RPBE erred by 5%. Against nine measured enthalpies of reactions among main-group gases, the bare electronic energies were off by a mean 2% (0.16 eV) in r²SCAN+rVV10, 8% in RPBE, 5% in rev-vdW-DF2 and 2% in HSE06. Against four of tungsten's fluorides, which also lack spin–orbit coupling, r²SCAN+rVV10 overbound by a mean 7% (0.9 eV). Removal energies haven't been checked against measurements, and aren't etch rates. They can jump by several eV between coverages, with how well the hole heals. Of about 1,600 whose remaining atoms another calculation also reached, a fifth were over 10% lower with the rest in its lowest known form. RPBE's removal energies can be far below the others'. In one test each on Si, TiN and HfO₂, relaxing the slabs in RPBE at its own volume raised them by 1, 5 and 19% (up to 0.65 eV), which closed under a fifth of that difference. A second search, twice as hard and from another seed, ended over 0.05 eV a cell above or below the first in 3 of 78 plain overlayers, and in 33 of 76 rebuilt layers. Those 33 differed by a median 3% of the mean reaction energy (0.04 eV), and four by over 10%. On the same structures and one k-point, VASP differed from our DFT code by a mean 0.7% in both 173 reaction energies (0.01 eV) and 100 removal energies (0.03 eV). Lower structures can still have been missed. A rebuilt layer's shift of levels depends on the structure that its search ended in, which all the methods share. In 76 such layers a second search moved it by a mean 22% (0.24 eV) in r²SCAN+rVV10, and by up to 2 eV, with a change of sign. It moved 78 plain overlayers' shifts by a mean 4%, and seven of those by 0.05 to 0.5 eV.", "doubts": ["Some of these results are doubtful; see the notes after them."], "lowest_structure_in_r²SCAN+rVV10": "Back bonds broken in the cell: 3. Added atoms that lie beneath a neighbour: 0. New bonds among the surface's own atoms: 3 Mo–N.", "reaction_energies_eV (negative is downhill)": [{"reaction": "1/2 O₂(g) → O(surface)", "mean_from_the_starting_surface": {"r²SCAN+rVV10": -3.39, "RPBE": -2.82, "rev-vdW-DF2": -3.26}, "methods_on_its_sign": "they agree", "mean_from_1_to_4_in_the_cell": {"r²SCAN+rVV10": -3.41, "RPBE": -2.86, "rev-vdW-DF2": -3.27}}, {"reaction": "O(g) → O(surface)", "mean_from_the_starting_surface": {"r²SCAN+rVV10": -6.22, "RPBE": -5.71, "rev-vdW-DF2": -6.34}, "methods_on_its_sign": "they agree"}, {"reaction": "H₂O(g) → O(surface) + H₂(g)", "mean_from_the_starting_surface": {"r²SCAN+rVV10": -0.9, "RPBE": -0.46, "rev-vdW-DF2": -0.83}, "methods_on_its_sign": "they agree"}], "taking_off_an_atom": {"about": "The energy to take one atom of the surface into the gas, alone or with ligands from within 5 Å. PET-MAD-S ranked up to 12 unlike atoms that have enough within that reach, mostly with only their own and the nearest others, and DFT relaxed what the easiest of those left behind. That had no further search, so each value is an upper bound on its reaction's energy in this cell. A lone atom was taken from a modified site. Bonds and moves are net changes, since a like atom can drop into the hole. Only these products were tried.", "from_this_surface": [{"leaves_as": "MoO(g)", "its_unpaired_electrons_in_r²SCAN+rVV10": 4, "energy_eV": {"r²SCAN+rVV10": 7.1, "RPBE": 6.02, "rev-vdW-DF2": 7.4}, "methods_on_the_sign": "they agree", "bonds_cut": {"Mo–N": 3}, "its_ligands": "It had 1 of its 1 ligand already.", "atoms_tried": 12, "largest_move_of_the_rest_Å": 0.19, "doubts": ["Some of these results are doubtful; see the notes after them."], "notes_on_the_results": {"doubts": ["It's magnetic in r²SCAN+rVV10 (9.1 μB over all atoms) but hardly or not at all in RPBE, so that may be r²SCAN's known excess of magnetism.", "In r²SCAN+rVV10 the program warned of: unconfirmed state.", "In RPBE the program warned of: unconfirmed state.", "In rev-vdW-DF2 the program warned of: unconfirmed state."]}}, {"leaves_as": "MoO₃(g)", "its_unpaired_electrons_in_r²SCAN+rVV10": 0, "energy_eV": {"r²SCAN+rVV10": 7.7, "RPBE": 5.41, "rev-vdW-DF2": 7.28}, "methods_on_the_sign": "they agree", "bonds_cut": {"Mo–N": 3, "Mo–O": 5}, "its_ligands": "It had 1 of its 3 ligands, and took 2 from other atoms.", "atoms_tried": 6, "largest_move_of_the_rest_Å": 0.36, "doubts": ["Some of these results are doubtful; see the notes after them."], "with_the_rest_in_its_lowest_known_form": {"about": "Another calculation reached a lower structure of the remaining atoms, by taking Mo off the surface with added O (1 in the cell). Getting there from this one may take several hops, which weren't calculated, or only another order of the spins.", "energy_eV": {"r²SCAN+rVV10": 6.6, "RPBE": 4.42, "rev-vdW-DF2": 6.09}, "doubts": ["Some of these results are doubtful; see the notes after them."], "notes_on_the_results": {"doubts": ["It's magnetic in r²SCAN+rVV10 (8.0 μB over all atoms) but hardly or not at all in RPBE, so that may be r²SCAN's known excess of magnetism.", "In r²SCAN+rVV10 the program warned of: unconfirmed state.", "In RPBE the program warned of: unconfirmed state.", "In rev-vdW-DF2 the program warned of: unconfirmed state."]}}, "notes_on_the_results": {"doubts": ["It's magnetic in r²SCAN+rVV10 (8.5 μB over all atoms) but hardly or not at all in RPBE, so that may be r²SCAN's known excess of magnetism.", "In r²SCAN+rVV10 the program warned of: unconfirmed state.", "In RPBE the program warned of: unconfirmed state.", "In rev-vdW-DF2 the program warned of: unconfirmed state."]}}, {"leaves_as": "NO(g)", "its_unpaired_electrons_in_r²SCAN+rVV10": 1, "energy_eV": {"r²SCAN+rVV10": 7.0, "RPBE": 5.77, "rev-vdW-DF2": 6.75}, "methods_on_the_sign": "they agree", "bonds_cut": {"Mo–N": 5, "Mo–O": 1}, "its_ligands": "It had none of its 1 ligand, and took 1 from other atoms.", "atoms_tried": 8, "largest_move_of_the_rest_Å": 0.41, "doubts": ["Some of these results are doubtful; see the notes after them."], "notes_on_the_results": {"doubts": ["It's magnetic in r²SCAN+rVV10 (7.3 μB over all atoms) but hardly or not at all in RPBE, so that may be r²SCAN's known excess of magnetism.", "In r²SCAN+rVV10 the program warned of: unconfirmed state.", "In RPBE the program warned of: unconfirmed state.", "In rev-vdW-DF2 the program warned of: unconfirmed state."]}}], "from_the_starting_surface": [{"leaves_as": "Mo(g)", "its_unpaired_electrons_in_r²SCAN+rVV10": 6, "energy_eV": {"r²SCAN+rVV10": 6.78, "RPBE": 6.46, "rev-vdW-DF2": 7.76}, "methods_on_the_sign": "they agree", "bonds_cut": {"Mo–N": 3}, "atoms_tried": 3, "largest_move_of_the_rest_Å": 0.22, "doubts": ["Some of these results are doubtful; see the notes after them."], "notes_on_the_results": {"doubts": ["It's magnetic in r²SCAN+rVV10 (8.7 μB over all atoms) but hardly or not at all in RPBE, so that may be r²SCAN's known excess of magnetism.", "In r²SCAN+rVV10 the program warned of: unconfirmed state.", "In RPBE the program warned of: unconfirmed state.", "In rev-vdW-DF2 the program warned of: unconfirmed state."]}}]}, "the_modified_layer": {"about": "All in r²SCAN+rVV10, as means over each group. For the surface's own atoms, two numbers are the values before and after the modification. Bonds are judged by distance. A back bond joins two of the starting surface's atoms, other than H and terminal groups, and counts as broken once it's 25% longer or another atom has gone into it. ICOHP (more negative for a stronger covalent bond, and not a bond energy) and the bond order ICOBI come from our DFT code's own, still provisional projection, and compare only between bonds of the same elements. Bader's charges are left out where their basins are in doubt. Löwdin's depend on the projection, and show only trends.", "added_atoms": [{"atoms": "2 O, bonded to 2 Mo", "height_over_those_Å": 1.26, "Bader_charge_e": -1.03, "Löwdin_charge_e": -0.59, "O–Mo": {"length_Å": 1.916, "range_Å": [1.87, 1.98], "ICOHP_eV": -5.88, "ICOBI": 0.84}}, {"atoms": "1 O, bonded to 3 Mo", "height_over_those_Å": 1.14, "Bader_charge_e": -1.1, "Löwdin_charge_e": -0.71, "O–Mo": {"length_Å": 2.153, "range_Å": [1.97, 2.33], "ICOHP_eV": -3.34, "ICOBI": 0.49}}, {"atoms": "1 O, bonded to 1 Mo", "height_over_those_Å": 1.69, "Bader_charge_e": -0.84, "Löwdin_charge_e": -0.45, "O–Mo": {"length_Å": 1.688, "ICOHP_eV": -11.67, "ICOBI": 1.88}}], "lowest_and_highest_added_atom_over_the_starting_top_Å": [0.81, 1.7], "mean_distance_to_the_nearest_like_added_atom_Å": {"O": 3.59}, "the_surface's_atoms": [{"atoms": "8 Mo, bonded to 1 O of the added atoms", "rise_Å": 0.08, "Bader_charge_e": [0.82, 1.17], "change_of_Löwdin_charge_e": 0.23, "back_bonds_an_atom": {"before": 3.4, "kept": 3.1, "broken": 0.2, "new": {"Mo": 0.2}}, "kept_back_bonds": {"to": "Mo, N", "length_Å": [2.248, 2.294], "ICOHP_eV": [-3.5, -3.15], "ICOBI": [0.601, 0.518]}}], "broken_back_bonds_in_the_cell": 3, "the_cell's_net_and_summed_absolute_moments_μB": {"before": [2.09, 7.2], "after": [2.66, 8.2], "note": "6.8 of that last sum lies on the held atoms at the slab's back, and not in the modified layer."}}, "levels_eV": {"work_function_before_and_after": {"r²SCAN+rVV10": [3.79, 4.38], "RPBE": [3.61, 4.17], "rev-vdW-DF2": [4.12, 4.65]}, "its_change": {"r²SCAN+rVV10": 0.59, "RPBE": 0.56, "rev-vdW-DF2": 0.53}}, "other_structures": {"others_that_r²SCAN+rVV10_relaxed_to_within_0.01_to_0.2_eV_a_cell": 4, "some_with_other_sites_or_bonds (which needn't be the next lowest)": [{"r²SCAN+rVV10_energy_above_this_one_eV_a_cell": 0.18, "added_atoms": "2 O bonded to 2 Mo; 2 O bonded to 3 Mo. Broken bonds of the surface's own: 3. New ones: 3."}, {"r²SCAN+rVV10_energy_above_this_one_eV_a_cell": 0.72, "added_atoms": "2 O bonded to 3 Mo; 2 O bonded to 4 Mo. Broken bonds of the surface's own: 0."}]}, "structure": {"about": "Relaxed in r²SCAN+rVV10, in Cartesian Å, and without its 48 deepest atoms.", "cell": [[12.014, 0.0, 0.0], [0.0, 12.014, 0.0], [0.0, 0.0, 26.0]], "added": ["O 4.44 10.54 10.06", "O 6.04 4.28 9.37", "O 5.98 7.52 9.34", "O 8.60 11.75 9.17"], "others": ["N 2.96 2.89 8.42", "N 9.15 3.00 8.39", "N 3.23 5.92 8.38", "N 0.03 0.00 8.38", "Mo 4.48 10.53 8.37", "N 11.97 5.97 8.37", "N 9.08 9.00 8.32", "Mo 4.59 4.28 8.19", "Mo 4.48 7.59 8.15", "Mo 7.41 7.77 8.12", "Mo 7.82 1.43 8.08", "N 2.93 9.00 8.08", "N 6.00 0.04 8.07", "Mo 10.37 10.71 8.07", "Mo 1.57 4.51 8.07", "Mo 10.56 4.47 8.07", "Mo 1.54 1.47 8.05", "Mo 1.54 7.30 8.02", "Mo 10.49 7.50 7.98", "Mo 7.56 10.59 7.96", "Mo 1.47 10.51 7.93", "Mo 10.60 1.51 7.93", "Mo 7.37 4.42 7.90", "Mo 4.52 1.47 7.89", "Mo 9.05 6.08 6.33", "Mo 11.96 9.01 6.29", "Mo 0.03 3.02 6.29", "Mo 2.99 11.97 6.29", "Mo 6.04 5.96 6.28", "Mo 6.04 2.99 6.26", "Mo 5.89 8.94 6.26", "Mo 2.96 6.03 6.25", "Mo 2.97 3.03 6.20", "Mo 9.02 2.96 6.19", "Mo 9.03 0.02 6.18", "Mo 0.01 11.99 6.18", "Mo 0.01 6.01 6.17", "Mo 9.03 9.01 6.14", "N 4.48 4.54 6.14", "N 7.51 7.49 6.10", "N 7.48 1.50 6.09", "N 10.51 4.50 6.09", "N 10.50 10.53 6.08", "N 4.50 10.49 6.08", "N 1.51 1.50 6.07", "N 1.44 7.56 6.04", "Mo 6.01 11.97 5.98", "Mo 2.98 9.03 5.97"]}, "notes_on_the_results": {"doubts": ["It's magnetic in r²SCAN+rVV10 (8.2 μB over all atoms) but hardly or not at all in RPBE, so that may be r²SCAN's known excess of magnetism.", "Of the starting surface: It's magnetic in r²SCAN+rVV10 (7.2 μB over all atoms) but hardly or not at all in RPBE, so that may be r²SCAN's known excess of magnetism."]}, "run_times": ["r²SCAN+rVV10 relaxation of the starting surface in our DFT code, with other functionals' single points (96 atoms): 3,302 s on 32 vCPUs (AMD EPYC).", "r²SCAN+rVV10 relaxations of a gas in our DFT code, with other functionals' single points, 8 runs (1 to 4 atoms): 29 to 1,217 s each on 8 vCPUs (AMD EPYC).", "relaxations with the treatment undone, on the learned potential PET-MAD-S (1.6): 28 s on 32 vCPUs (Intel Xeon 6975P-C).", "r²SCAN+rVV10 relaxations of the surfaces that products leave behind, in our DFT code, with other functionals' single points (95 atoms): 12,346 s on 32 vCPUs (AMD EPYC).", "basin hopping on the learned potentials PET-MAD-XS and PET-MAD-S (1.6), 2 runs (100 atoms): 1,028 to 1,637 s each on 16 vCPUs (AMD EPYC).", "random changes to structures, with no calculation, 2 runs: 8 s each on 4 vCPUs (Intel Xeon).", "relaxations with a learned potential, and not DFT, 2 runs (100 atoms): 31 to 32 s each on one shared H100.", "r²SCAN+rVV10 relaxations of a coverage's candidates in our DFT code, with other functionals' single points, 2 runs (100 atoms): 10,845 to 26,408 s each on 32 vCPUs (AMD EPYC, Intel Xeon 6975P-C).", "r²SCAN+rVV10 relaxations of the surfaces that products leave behind, in our DFT code, with other functionals' single points (98 atoms): 27,201 s on 60 vCPUs (Intel Xeon).", "a look for atoms to remove, on the learned potential PET-MAD-S (1.6): 103 s on 32 vCPUs (AMD EPYC 9755)."]}